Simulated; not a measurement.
{"series": "recombinative desorption, as the site changes (reaction: Cl* + H* → HCl(g); crystal: Ge; face: (001)-2×1; cover of the other sites: H; site's atoms: Ge and Si)", "what_changes": "the site", "about": "These values are gathered from the members' own records, and the series may have further members that aren't given here. A pair of members is compared in the methods that have both. The methods disagree on it if two put it in opposite orders, each by more than any stated margin, and it's otherwise too close to tell if one is within that margin. Signs are counted likewise. A percentage is null where the mean size is within the margin. Agreement between methods doesn't show that they're right.", "quantities": [{"quantity": "the largest rise on the whole way from the reactants to the products, any desorption included, in eV", "methods_and_checks": ["Plane-wave PAW DFT on slabs in the DFT code, with no zero-point terms. A learned potential proposed the structures, r²SCAN+rVV10 converged them, and any other method is a single point on those. This sort of step missed our check against measurements. Against 6 measured barriers to the desorption of H₂ from Si, Ge and diamond, and of HCl and HBr from Ge, with zero-point terms added and the lowest of our mechanisms for each, r²SCAN+rVV10 was off by 0.33 eV on average (15% of their mean size), and too high in 4. On the same structures the error was 0.34 eV (15%) in HSE06-D3(BJ), 0.43 eV (19%) in rev-vdW-DF2, 0.49 eV (21%) in RPBE. Of 8 differences over 0.3 eV between those cases, r²SCAN+rVV10 had the right sign in 8, and was off by 0.63 eV (39%) on average. Most of the references rest on desorption peaks with an assumed prefactor, and are uncertain by about 15%. The largest misses, on diamond, are each for one mechanism. RPBE has no dispersion term, so can put a state that dispersion binds, as it does a large adsorbed molecule, far too high. The methods' agreement is therefore also counted without it. A value “on a cluster” is a hybrid's on the slab, corrected to the named method on a cluster that is cut from it, and so isn't independent of that hybrid's."], "members": [{"member": "at neighbouring atoms of two dimers in one row (Ge–Cl and Si–H)", "note": "No saddle was found.", "r²SCAN+rVV10": 2.7, "HSE06-D3(BJ)": 2.67, "rev-vdW-DF2": 2.29, "RPBE": 2.03, "ωB97M-V on a cluster": 2.79}, {"member": "at the two atoms of one dimer (Ge–Cl and Si–H)", "note": "Its own record lists a doubt.", "r²SCAN+rVV10": 2.46, "HSE06-D3(BJ)": 2.41, "rev-vdW-DF2": 2.09, "RPBE": 1.99, "ωB97M-V on a cluster": 2.5}], "agreement": {"margin": 0.03, "all methods but RPBE and ωB97M-V on a cluster": {"on_each_member's_sign": {"agree": 2, "disagree": 0}, "on_each_pair's_order": {"agree": 1, "disagree": 0}}, "all methods": {"on_each_member's_sign": {"agree": 2, "disagree": 0}, "on_each_pair's_order": {"agree": 1, "disagree": 0}}, "HSE06-D3(BJ) against r²SCAN+rVV10": {"on_each_member's_sign": {"agree": 2, "disagree": 0}, "on_each_pair's_order": {"agree": 1, "disagree": 0}, "mean_difference": -0.04, "mean_absolute_difference_as_percent_of_the_mean_size": 1.6, "mean_absolute_difference_in_changes_between_members_as_percent_of_their_mean_size": 8.3}, "rev-vdW-DF2 against r²SCAN+rVV10": {"on_each_member's_sign": {"agree": 2, "disagree": 0}, "on_each_pair's_order": {"agree": 1, "disagree": 0}, "mean_difference": -0.39, "mean_absolute_difference_as_percent_of_the_mean_size": 15.1, "mean_absolute_difference_in_changes_between_members_as_percent_of_their_mean_size": 16.7}, "RPBE against r²SCAN+rVV10": {"on_each_member's_sign": {"agree": 2, "disagree": 0}, "on_each_pair's_order": {"agree": 1, "disagree": 0}, "mean_difference": -0.57, "mean_absolute_difference_as_percent_of_the_mean_size": 22.1, "mean_absolute_difference_in_changes_between_members_as_percent_of_their_mean_size": 83.3}, "ωB97M-V on a cluster against r²SCAN+rVV10": {"on_each_member's_sign": {"agree": 2, "disagree": 0}, "on_each_pair's_order": {"agree": 1, "disagree": 0}, "mean_difference": 0.065, "mean_absolute_difference_as_percent_of_the_mean_size": 2.5, "mean_absolute_difference_in_changes_between_members_as_percent_of_their_mean_size": 20.8}}}, {"quantity": "the reaction energy, in eV", "methods_and_checks": ["Plane-wave PAW DFT on slabs in the DFT code, with no zero-point terms. A learned potential proposed the structures, r²SCAN+rVV10 converged them, and any other method is a single point on those. This sort of step missed our check against measurements. Against 6 measured barriers to the desorption of H₂ from Si, Ge and diamond, and of HCl and HBr from Ge, with zero-point terms added and the lowest of our mechanisms for each, r²SCAN+rVV10 was off by 0.33 eV on average (15% of their mean size), and too high in 4. On the same structures the error was 0.34 eV (15%) in HSE06-D3(BJ), 0.43 eV (19%) in rev-vdW-DF2, 0.49 eV (21%) in RPBE. Of 8 differences over 0.3 eV between those cases, r²SCAN+rVV10 had the right sign in 8, and was off by 0.63 eV (39%) on average. Most of the references rest on desorption peaks with an assumed prefactor, and are uncertain by about 15%. The largest misses, on diamond, are each for one mechanism. RPBE has no dispersion term, so can put a state that dispersion binds, as it does a large adsorbed molecule, far too high. The methods' agreement is therefore also counted without it. A value “on a cluster” is a hybrid's on the slab, corrected to the named method on a cluster that is cut from it, and so isn't independent of that hybrid's."], "members": [{"member": "at neighbouring atoms of two dimers in one row (Ge–Cl and Si–H)", "r²SCAN+rVV10": 2.7, "HSE06-D3(BJ)": 2.67, "rev-vdW-DF2": 2.29, "RPBE": 2.03, "ωB97M-V on a cluster": 2.79}, {"member": "at the two atoms of one dimer (Ge–Cl and Si–H)", "note": "Its own record lists a doubt.", "r²SCAN+rVV10": 2.46, "HSE06-D3(BJ)": 2.41, "rev-vdW-DF2": 2.09, "RPBE": 1.82, "ωB97M-V on a cluster": 2.5}], "agreement": {"margin": 0.03, "all methods but RPBE and ωB97M-V on a cluster": {"on_each_member's_sign": {"agree": 2, "disagree": 0}, "on_each_pair's_order": {"agree": 1, "disagree": 0}}, "all methods": {"on_each_member's_sign": {"agree": 2, "disagree": 0}, "on_each_pair's_order": {"agree": 1, "disagree": 0}}, "HSE06-D3(BJ) against r²SCAN+rVV10": {"on_each_member's_sign": {"agree": 2, "disagree": 0}, "on_each_pair's_order": {"agree": 1, "disagree": 0}, "mean_difference": -0.04, "mean_absolute_difference_as_percent_of_the_mean_size": 1.6, "mean_absolute_difference_in_changes_between_members_as_percent_of_their_mean_size": 8.3}, "rev-vdW-DF2 against r²SCAN+rVV10": {"on_each_member's_sign": {"agree": 2, "disagree": 0}, "on_each_pair's_order": {"agree": 1, "disagree": 0}, "mean_difference": -0.39, "mean_absolute_difference_as_percent_of_the_mean_size": 15.1, "mean_absolute_difference_in_changes_between_members_as_percent_of_their_mean_size": 16.7}, "RPBE against r²SCAN+rVV10": {"on_each_member's_sign": {"agree": 2, "disagree": 0}, "on_each_pair's_order": {"agree": 1, "disagree": 0}, "mean_difference": -0.655, "mean_absolute_difference_as_percent_of_the_mean_size": 25.4, "mean_absolute_difference_in_changes_between_members_as_percent_of_their_mean_size": 12.5}, "ωB97M-V on a cluster against r²SCAN+rVV10": {"on_each_member's_sign": {"agree": 2, "disagree": 0}, "on_each_pair's_order": {"agree": 1, "disagree": 0}, "mean_difference": 0.065, "mean_absolute_difference_as_percent_of_the_mean_size": 2.5, "mean_absolute_difference_in_changes_between_members_as_percent_of_their_mean_size": 20.8}}}]}